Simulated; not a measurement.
{"formula": "HfZrO4", "space_group": "I4_1md", "property": "lattice thermal conductivity", "of": {"temperature_K": 300}, "method": {"name": "the phonons' Boltzmann equation with three-phonon, four-phonon and isotope scattering, and wave-like tunnelling between branches, on forces from r²SCAN", "program": "The DFT code, phono3py 4.13 and FourPhonon 1.3, with our own scripts for the force constants", "known_error": "In our test of r²SCAN near 300 K on 7 crystals with such strongly damped phonons, it was typically a factor of 1.4 from the measured value, and mostly too low."}, "notes": ["Hf and Zr are ordered here on sites with like surroundings, over which a real sample may mix them at random. The conductivity is the ordered model's. Scattering by disorder is left out, so the disordered alloy's may be several times lower, above all where it mixes unlike masses.", "The conductivity is a mean over directions, for the perfect lattice as it is at 0 K, whether or not that survives to this temperature.", "The force constants were fitted to the forces in 58 randomly displaced supercells, with Born charges found by perturbation theory with r²SCAN.", "The strongest bonds set the cubic forces' share, which says little of a loosely held atom.", "The carriers' medians are weighted by the heat that each mode carries, and that of the free path needn't be the product of the other two. These medians follow whichever modes still carry the heat, so more scattering can raise them.", "Branches are counted from the lowest at each wavevector.", "The phonons' mesh has 250 wavevectors, and a listed mode's share of the heat is that of all its equivalent wavevectors together. The modes nearest Γ also stand for the longer waves that the mesh misses, so their shares, and those of the lowest frequencies, depend on the mesh.", "Tunnelling between branches is in the conductivity, and is left out of the shares of the heat and of the medians.", "The grains' walls are taken to scatter every phonon. The values by axis within one grain have the bulk crystal's tunnelling.", "An element's sites are numbered in the order in which the structure lists them.", "Wavevectors q are in the reciprocal axes of the conventional cell.", "The values leave out spin–orbit coupling.", "The remaining notes are on the crystal's structure and ground state.", "The gap in r²SCAN is typically 20 to 30% too narrow, by our tests."], "caution": "Some of these results are doubtful; see the notes after them.", "values": {"conductivity_W_per_m_K": 3.0, "conductivity_by_axis_W_per_m_K": {"a": 3.1, "b": 3.1, "c": 2.9}, "isotopically_pure_conductivity_W_per_m_K": 3.0, "conductivity_in_100_nm_grains_W_per_m_K": 2.9, "conductivity_by_axis_within_one_100_nm_grain_W_per_m_K": {"a": 3.0, "b": 3.0, "c": 2.6}, "frequency_below_which_heat_is_carried_in_100_nm_grains_cm-1": {"50%": 161, "90%": 502}, "percent_of_heat_by_the_lowest_three_branches_in_100_nm_grains": 36, "lattice_thermal_diffusivity_mm2_per_s": 1.1, "isochoric_heat_capacity_MJ_per_m3_K": 2.81, "heat_carriers": {"median_free_path_nm": 1.4, "median_speed_km_per_s": 3.7, "median_lifetime_ps": 0.42, "percent_of_heat_capacity_that_carries_half_the_heat": 5.6}, "frequency_below_which_heat_is_carried_cm-1": {"50%": 143, "90%": 488}, "percent_of_heat_by_frequency_cm-1": {"0 to 100": 43, "100 to 200": 15, "200 to 300": 10, "300 to 400": 14, "400 to 500": 9, "500 to 600": 7, "over 600": 2}, "percent_of_heat_by_branch": {"1": 9, "2": 18, "3": 13, "4": 1, "5": 1, "6": 1, "7 to 72": 57}, "modes_that_carry_the_most_heat": [{"branch": 2, "at": "q = (1/5, 0, 1/5)", "equivalent_wavevectors": 8, "frequency_cm-1": 40, "speed_km_per_s": 4.7, "lifetime_ps": 7.1, "percent_of_heat": 6.8}, {"branch": 3, "at": "q = (1/5, 0, 0)", "equivalent_wavevectors": 4, "frequency_cm-1": 61, "speed_km_per_s": 6.1, "lifetime_ps": 3.9, "percent_of_heat": 4.0}, {"branch": 3, "at": "q = (1/5, 0, 1/5)", "equivalent_wavevectors": 8, "frequency_cm-1": 63, "speed_km_per_s": 5.6, "lifetime_ps": 2.5, "percent_of_heat": 3.5}, {"branch": 2, "at": "q = (1/5, 1/5, 1/5)", "equivalent_wavevectors": 8, "frequency_cm-1": 46, "speed_km_per_s": 4.7, "lifetime_ps": 4.0, "percent_of_heat": 3.4}, {"branch": 3, "at": "q = (0, 0, 1/5)", "equivalent_wavevectors": 2, "frequency_cm-1": 38, "speed_km_per_s": 6.0, "lifetime_ps": 9.9, "percent_of_heat": 2.9}, {"branch": 2, "at": "q = (1/5, 0, 2/5)", "equivalent_wavevectors": 8, "frequency_cm-1": 56, "speed_km_per_s": 4.1, "lifetime_ps": 3.3, "percent_of_heat": 1.9}, {"branch": 1, "at": "q = (2/5, 1/5, 1/5)", "equivalent_wavevectors": 16, "frequency_cm-1": 59, "speed_km_per_s": 3.7, "lifetime_ps": 2.1, "percent_of_heat": 1.8}, {"branch": 1, "at": "q = (1/5, 0, 1/5)", "equivalent_wavevectors": 8, "frequency_cm-1": 38, "speed_km_per_s": 2.9, "lifetime_ps": 4.7, "percent_of_heat": 1.7}], "heat_capacity_weighted_anharmonic_linewidth_percent_of_frequency": 6.9, "cubic_forces_at_classical_thermal_displacements_percent_of_harmonic": 12, "four_phonon_percent_of_heat_carrying_phonons_scattering": 11, "tunnelling_percent_of_conductivity": 38}, "structure": {"cell": {"a": 7.178, "c": 10.43}, "sites": [["Hf", "8b", 0, 0.2498, 0], ["Zr", "8b", 0, 0.2502, 0.501], ["O", "4a", 0, 0, 0.1514], ["O", "4a", 0, 0, 0.4016], ["O", "4a", 0, 0, 0.6531], ["O", "4a", 0, 0, 0.9029], ["O", "16c", 0.2482, 0.2489, 0.8488]], "relaxed_in": "r²SCAN", "starting_structure": "a calculated one from the Alexandria database"}, "ground_state": {"method": "r²SCAN", "program": "dft", "energy_above_hull_meV_per_atom": 37, "magnetic_order": "none"}, "notes_on_the_results": {"notes": ["The conductivity would be 9% higher without four-phonon scattering, and unchanged in the relaxation-time approximation.", "Our own correction for the longest sound waves, which phono3py's mesh samples poorly, gives 6% of the conductivity.", "Tunnelling isn't calculated again for the mean values without four-phonon scattering, with one isotope of each element and in grains, but is held at 1.1 W/(m K).", "By the fitted force constants, the lowest optical mode at Γ is 78 cm⁻¹, moving the atoms mostly perpendicular to c, with 64% of its kinetic energy on O (31% on O5 and 14% on O4) and 32% on Hf; and the lowest mode of the waves that double the cell, at the zone-boundary point q = (0, 0, 1), is 35 cm⁻¹, moving the atoms mostly perpendicular to c, with 67% of its kinetic energy on Hf, 22% on Zr and 11% on O. Under 40 cm⁻¹ the fit can be off by tens of cm⁻¹, and can hide a weak instability.", "At 300 K its phonons are strongly damped. Heat then also shifts their frequencies, which is left out, and can change the value by a third or more.", "A separate calculation of its harmonic spectrum, by frozen waves, found no imaginary mode at its own wavevectors."]}, "run_times": {"this_property": ["Drawing of randomly displaced supercells: 2 s on 4 vCPUs (AMD EPYC).", "r²SCAN single point, 42 runs: from 14 s (120 atoms, 2 k-points) to 54 s (120 atoms, 9 k-points) on 16 vCPUs (AMD EPYC), summing to 17 min.", "r²SCAN single point, 20 runs: from 33 s (96 atoms, 2 k-points) to 43 s (72 atoms, 4 k-points) on 4 vCPUs (AMD EPYC), summing to 13 min.", "r²SCAN DFPT permittivity and Born charges with their ground state (24 atoms, 75 k-points, further k-points of its own for the field's response): 22 s on 16 vCPUs (AMD EPYC).", "phono3py and FourPhonon, phonon Boltzmann transport with three-phonon scattering and randomly sampled four-phonon processes, after a fit of force constants to given forces (24 atoms, 250 three-phonon q-points): 3.7 min on 16 vCPUs (AMD EPYC).", "Together these used 6.3 vCPU-hours."]}}